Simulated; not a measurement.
{"formula": "RbK2GaI4", "space_group": "P2/m", "property": "relaxed structure and formation energy", "method": {"name": "r²SCAN+rVV10", "program": "our DFT code"}, "notes": ["A learned potential took the relaxation's first steps, and DFT finished it. No distortion of lower symmetry was looked for, except any that an order of spins or orbitals brings, so the crystal may be unstable against one.", "The values with spin–orbit coupling rest on a further run, with no atom moved. All the others leave it out. In our tests on six compounds, our DFT code and VASP differed by 0.01 eV per atom on average in the coupling's effect on the formation energy.", "The hull is built from a list of measured and predicted phases of these elements, in the same method. Most of those were relaxed by a learned potential and then loosely by DFT, which in a few left the potential's cell as it was.", "A label such as K1 counts that element's sites, in the structure's order.", "The formation energy is relative to bcc Rb, bcc K, α-Ga and solid I₂.", "Our list of phases has no other structure of this formula, so none was compared.", "The gap of a halide in r²SCAN+rVV10 is typically 25 to 35% too narrow, by our tests."], "structure": {"cell": {"a": 8.542, "b": 4.927, "c": 8.556, "beta": 109.36}, "sites": [["Rb", "1a", 0, 0, 0], ["K", "1e", 0.5, 0.5, 0], ["K", "1g", 0.5, 0, 0.5], ["Ga", "1f", 0, 0.5, 0.5], ["I", "2m", 0.2423, 0, 0.7342], ["I", "2n", 0.2517, 0.5, 0.265]], "relaxed_in": "r²SCAN+rVV10", "before_relaxation": {"source": "a calculated one from the Alexandria database", "space_group": "P2/m", "cell": {"a": 8.727, "b": 5.044, "c": 8.745, "beta": 109.42}, "sites": [["Rb", "1a", 0, 0, 0], ["K", "1e", 0.5, 0.5, 0], ["K", "1g", 0.5, 0, 0.5], ["Ga", "1f", 0, 0.5, 0.5], ["I", "2m", 0.2407, 0, 0.7335], ["I", "2n", 0.2505, 0.5, 0.2652]]}}, "values": {"formation_energy_eV_per_atom": -1.32, "energy_above_hull_meV_per_atom": 72, "cohesive_energy_eV_per_atom": 2.76, "band_gap_eV": 3.45, "gap_is_direct": false, "least_direct_gap_eV": 3.52, "density_g_per_cm3": 3.62, "volume_Å3_per_atom": 42.47, "magnetic_order": "none", "formation_energy_with_spin_orbit_eV_per_atom": -1.306, "band_gap_with_spin_orbit_eV": 3.37, "least_direct_gap_with_spin_orbit_eV": 3.41, "dimensions_of_bonding": 3, "is_polar": false, "nearest_neighbours_Å": {"Ga–I": 3.4, "K–I": 3.43, "Rb–I": 3.55}, "neighbours": {"Rb": "6 I at 3.55 Å [RbI₆ octahedron]", "K1": "6 I (4 at 3.57 and 2 at 3.58 Å) [KI₆ octahedron]", "K2": "6 I at 3.43 Å [KI₆ octahedron]", "Ga": "6 I (2 at 3.40 and 4 at 3.41 Å) [GaI₆ octahedron]", "I1": "2 Ga at 3.41 Å, 3 K (1 at 3.43 and 2 at 3.57 Å) and 1 Rb at 3.55 Å", "I2": "1 Ga at 3.40 Å, 3 K (2 at 3.43 and 1 at 3.58 Å) and 2 Rb at 3.55 Å"}, "lowest_mixture_of_other_formulas": [{"formula": "KI", "space_group": "Fm-3m", "share_of_atoms": 0.5, "formation_energy_eV_per_atom": -1.693, "structure_is_from": "the Materials Project"}, {"formula": "RbGaI3", "space_group": "P2_1/c", "share_of_atoms": 0.312, "formation_energy_eV_per_atom": -1.062, "structure_is_from": "Alexandria"}, {"formula": "RbI", "space_group": "Fm-3m", "share_of_atoms": 0.125, "formation_energy_eV_per_atom": -1.71, "structure_is_from": "the Materials Project"}, {"formula": "Ga", "share_of_atoms": 0.062}], "energy_above_that_mixture_meV_per_atom": 72}, "repeats": [{"of": "relaxation and ground state", "report": ["VASP relaxed RbK₂GaI₄ again in r²SCAN+rVV10, from our DFT code's structure but with its own starting spins, with VASP's own PAW files and energies of the elements. Our DFT code's values are in brackets.", "It has space group P2/m, with a = 8.555 Å (8.542 Å), b = 4.931 Å (4.927 Å), c = 8.567 Å (8.556 Å), β = 109.35° (109.36°), and no atom shifted by more than 0.003 Å within the cell.", "Formation energy: −1.321 eV per atom (−1.320).", "Volume: 42.62 Å³ per atom (42.47).", "Gap: 3.45 eV (3.45)."], "run_times": {"this_calculation": ["The learned potential PET-OMat, finite-difference Hessian to precondition DFT's relaxation, 2 runs (8 atoms): 7 s each on 4 vCPUs (AMD EPYC)."]}}], "notes_on_the_results": {"notes": ["Through its 6 I, Ga shares edges with 2 Ga. That count leaves out Rb and K.", "No moments survive from a start with parallel spins.", "The band gap is indirect, from the zone-boundary point k = (0, 0.5, 0) to the zone-boundary point k = (0, 0, 0.5). The least direct gap lies at the zone-boundary point k = (0.5, 0, 0). Here k is in the reciprocal axes of the conventional cell."], "on_the_method": {"known_error": "On compounds with a large volume per atom in our tests, it missed measured formation enthalpies by 0.06 eV per atom and volumes by 1.7% on average. Its competing phases and elements may have used any of our builds. Put on one zero, their energies agreed within 0.13 meV per atom in nine of ten, but about one magnetic run in fifty ended in another state."}}, "run_times": {"relaxation_and_ground_state": ["The learned potential PET-MAD, first guess at the structure, which DFT may not use (8 atoms): 11 s on 4 vCPUs (Intel Xeon).", "Our DFT code, r²SCAN+rVV10 single point, 2 runs (8 atoms): 6 s (16 k-points) and 11 s (32 k-points, spin-polarised) on 4 vCPUs (AMD EPYC).", "Our DFT code, r²SCAN+rVV10 relaxation, 2 runs (8 atoms): 7 s (32 k-points, 5 steps) and 7 s (120 k-points, 2 steps) on 16 vCPUs (Intel Xeon).", "Our DFT code, r²SCAN+rVV10 single point with band energies, 2 runs (8 atoms, 32 k-points): 5 s (bands at 52 k-points) and 7 s (bands at 70 k-points) on 16 vCPUs (Intel Xeon).", "Our DFT code, r²SCAN+rVV10 single point with band energies (8 atoms, 32 k-points, bands at 15 k-points): 12 s on 4 vCPUs (Intel Xeon).", "Our DFT code, r²SCAN+rVV10+SOC single point with band energies (8 atoms, 16 k-points, bands at 13 k-points): 8 s on 16 vCPUs (Intel Xeon).", "Together these used 12 vCPU-minutes."]}}